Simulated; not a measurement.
{"formula": "Sr2AgIrO6", "space_group": "P-1", "property": "orbital make-up of the electronic states", "method": {"name": "r²SCAN, with Löwdin's projections of the states", "program": "our DFT code", "known_error": "In our tests on 61 crystals, our DFT code and VASP agreed within 0.05 eV on a centre and 1 point on a share nine times in ten, but another choice of orbitals often changes a share by 10 to 60% of itself, and typically moves a centre by 0.1 eV, or by 0.3 for an early metal's d and 0.7 for a metal's p."}, "notes": ["Our DFT code projects the states on free atoms' orbitals, made orthogonal by Löwdin's method, and our own script averages over energy, so counts and shares are approximate.", "A shell's centre is the mean energy of the middle 80% of its filled states, over all its element's atoms, and its marks are the means around their 10% and 90% points. Its count includes its share of the bonds, so a formally empty shell has one too.", "What a shell has below the lowest energy that is counted, as in the 2s bands of N, O and F, is left out, so its count can be short.", "Energies are from the valence-band top, and states are counted down to −12 eV. A shell may have gaps between its marks, so its centre is a mean and needn't be a level. Weight in a distant band can pull a mark far out, and the centre too.", "The shares of the highest filled and the lowest empty state are means over any states that are degenerate with them. Those within 0.3 eV can differ, since a flatter band nearby can outweigh that state.", "The rest of the states lies in shells that aren't named, such as most elements' outer s, or in no orbital, as between the atoms. Most metals' empty p shells aren't projected on, so their neighbours' counts and shares take in part of that weight.", "The empty d shell of Sr is projected on for the shares, and not for the counts.", "The d shell of Sr is wide enough to take in part of the neighbours' states, so its weight in the filled states can be too high.", "These states are calculated without spin–orbit coupling, which would split Ir 5d.", "The remaining notes are on the crystal's structure and ground state.", "The magnetic orders were compared without spin–orbit coupling, which is strong on Ir, and can change which is lowest.", "r²SCAN can choose the wrong magnetic order, or give one to a crystal that really has none."], "caution": "The crystal's structure or ground state is in some doubt; see the notes after the results.", "values": {"filled_shells": {"Ag 4d": {"electrons_per_atom": 9.4, "centre_eV": -3.44, "lower_mark_eV": -5.4, "upper_mark_eV": -1.3}, "Ir 5d": {"electrons_per_atom": 6.0, "centre_eV": -5.16, "lower_mark_eV": -6.8, "upper_mark_eV": -0.5}, "O 2p": {"electrons_per_atom": 5.0, "centre_eV": -2.92, "lower_mark_eV": -6.1, "upper_mark_eV": -0.9}}, "shares_within_0.3_eV_of_the_valence_band_top_percent": {"O 2p": 59, "Ir 5d": 22, "Ag 4d": 13, "Sr 4d": 3, "the rest": 3}, "shares_within_0.3_eV_of_the_conduction_band_bottom_percent": {"O 2p": 49, "Ag 4d": 28, "Ir 5d": 16, "Sr 4d": 2, "the rest": 5}, "shares_of_the_highest_filled_state_percent": {"O 2p": 61, "Ag 4d": 31, "Ir 5d": 3, "Sr 4d": 1, "the rest": 4}, "shares_of_the_lowest_empty_state_percent": {"O 2p": 45, "Ag 4d": 24, "Ir 5d": 22, "Sr 4d": 4, "the rest": 6}}, "structure": {"cell": {"a": 5.815, "b": 6.119, "c": 7.799, "alpha": 86.46, "beta": 87.59, "gamma": 82.81}, "sites": [["Ag", "2i", 0.2419, 0.2532, 0.2514], ["Sr", "2i", 0.2573, 0.7398, 0.4898], ["Sr", "2i", 0.2634, 0.7755, 0.0044], ["Ir", "2i", 0.2397, 0.2516, 0.7514], ["O", "2i", 0.0615, 0.5789, 0.2557], ["O", "2i", 0.0896, 0.0024, 0.6998], ["O", "2i", 0.1742, 0.187, 0.9926], ["O", "2i", 0.3077, 0.3206, 0.5107], ["O", "2i", 0.3982, 0.4931, 0.7992], ["O", "2i", 0.4655, 0.94, 0.2383]], "relaxed_in": "r²SCAN", "starting_structure": "a calculated one from the Alexandria database"}, "ground_state": {"method": "r²SCAN", "program": "our DFT code", "energy_above_hull_meV_per_atom": 28, "magnetic_order": "antiferromagnetic", "kind_of_order_is_decided_in_this_method": false}, "notes_on_the_results": {"notes": ["The remaining notes are on the crystal's structure and ground state.", "The crystal's relaxation began in space group R3 with 10 atoms in the primitive cell, and didn't keep that symmetry.", "The magnetic order is undecided, since the states that were compared may fill their orbitals differently.", "Against the structure on which the magnetic orders were first compared, the lowest one's relaxation strains the crystal by up to 9.5% and shifts atoms by up to 0.47 Å.", "Without a U, the gap in r²SCAN of a compound with moments on an open d shell can be several times too narrow."]}, "run_times": {"this_property": ["Our DFT code, r²SCAN single point with density of states, 2 runs (40 atoms, 60 k-points, 350-point k-mesh for the density of states, spin-polarised): 4.3 to 5.3 min each on 16 vCPUs (AMD EPYC).", "Of these, the runs added for the analysis of the shells (methods run: r²SCAN) used 69 vCPU-minutes.", "Of these, the runs added for the analysis of the band edges (methods run: r²SCAN) used 85 vCPU-minutes.", "A calculation may also rest on runs that weren't added for it."]}}